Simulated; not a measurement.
{"material": "amorphous SiO₂/largely crystalline HfO₂ with an oxide layer of 75% Sr and 25% Al", "family": "dipole layers between amorphous silica and largely crystalline hafnia", "design": {"dopant": "Al", "codopant": "Sr", "share": 75}, "added_cations_1e14_per_cm2": {"Al": 1.81, "Sr": 5.44}, "method": "Learned potentials made this structure. NEP89 quenched the two films, and PET-MAD relaxed them, and then, with every mass set to 25 u, melted the middle of the stack at 5000 K, held it at 3200 K for 4.5 ps, cooled it to 1400 K in 9 ps and then to 100 K, and relaxed it. r²SCAN at 500 eV (PAW, Γ point, dipole correction) then relaxed it for up to 12 steps, towards 0.12 eV/Å. Atoms tagged 0 stayed where the potentials put them, and those tagged 2 moved as one body. The undoped stacks' and crystalline oxides' values were calculated beforehand in the DFT code, with the same PAW files. A threshold shift is the vacuum step of a blank, which is the same stack with a layer of HfO₂, less this stack's.", "check_against_measurements": "This method missed its check: for six elements, differences between mean shifts were 0.32 V off, where 0.25 was allowed and predicting no change gives 0.44. That supports a large change's direction, and not its size. The other quantities are unchecked. Measured with Al alone, in other stacks: +40 mV for each 10¹⁴/cm² (Suarez-Segovia et al., IEEE Electron Device Letters), and +0.12 V for 0.56 nm of its oxide (Zheng et al., IEEE Transactions on Electron Devices, 2022). Measured with Sr alone, in other stacks: the most negative of five caps of unknown dose (Kirsch et al., Applied Physics Letters, 2008), whose shifts were 0.25 to 0.6 V in size (Sivasubramani et al., VLSI Symposium 2007).", "limits": "There is no silicon channel, gate metal or fixed charge, and the layer was put at the interface by hand. The potentials have no explicit long-range electrostatics. PET-MAD's energies favour large dipoles more than r²SCAN's do, so it probably exaggerates differences between layers. The slab's free faces can set its gap. The melt's height is fixed by an assumed volume for each oxide, which the added thickness mostly repeats.", "note": "This is one small glass. Its step scatters from glass to glass by 0.6 to 1.2 V, depending on the layer, so only the mean of many is a prediction. A state's shares are as the DFT code divides it among the atoms, and another division would give other shares.", "zero_of_the_shifts": "The blank only adds HfO₂ to HfO₂, which should shift nothing, yet its vacuum step lies 0.26 ± 0.05 V from that of the stack with no layer, for an unknown cause. So the zero of these shifts is unsure by about that much, and those from the blank were mostly more negative than the measured ones.", "threshold_shift_of_all_cells_V": {"mean": -0.864, "standard_error": 0.083, "cells": 128, "mean_from_the_stack_with_no_layer": -0.599}, "r2SCAN": {"vacuum_step_hafnia_less_silica_eV": -2.889, "slab_gap_eV": 3.036, "highest_filled_state_shares": {"Si": 0.05, "O": 0.93, "Hf": 0.0, "Sr": 0.02, "Al": 0.0}, "lowest_empty_state_shares": {"Si": 0.0, "O": 0.4, "Hf": 0.6, "Sr": 0.0, "Al": 0.0}, "threshold_shift_V": 0.747, "largest_force_left_eV_per_angstrom": 0.088, "dopants": {"Al": {"effective_coordination_number": 3.93, "oxygen_bond_angstrom": 1.767, "share_of_its_oxygens_on_Si": 0.5, "share_of_its_oxygens_on_Hf": 0.25}, "Sr": {"effective_coordination_number": 4.84, "oxygen_bond_angstrom": 2.513, "share_of_its_oxygens_on_Si": 0.7, "share_of_its_oxygens_on_Hf": 0.39}}, "Si_O_Si_bridges": 39, "oxygens_on_one_Si": 18, "O_O_bonds": 0}, "structure_from_the_learned_potentials": {"cell_angstrom": [10.5, 10.5, 29.0], "elements": "Si Si O O O Si O Si Si O O Si O O Si O O O O O O Si O O Si Si Si Si O O O Si O O O O Si O Si O O O O O Si O O O Si O O Si O Si O O Si O O O Si O Si O O O O O Si O Si O Hf O Hf O O O O O O O O O Hf Hf Hf Hf O O O O O O O Hf Hf Hf O O O O O Hf Hf O O O O Hf O Hf O O O Hf O Hf Hf O Hf O O Hf O O O O Hf Hf Hf O Hf O O O O O Hf O Hf O O O O O Sr O Sr O O Al Sr Sr O O Sr O Sr O Al", "tags": "11010011101110000100101101000010011000100000001101111100010111110011101111111111112121212122211211222122222122221212212212121221212111212111122211111111111111111", "positions_angstrom": [[9.613, 5.597, 12.205], [5.718, 7.506, 9.543], [6.332, 1.3, 5.221], [3.29, 4.937, 12.535], [5.314, 8.679, 8.429], [4.929, 1.329, 6.075], [6.637, 0.713, 13.124], [7.779, 4.065, 10.582], [0.818, 5.072, 16.395], [9.841, 3.925, 6.948], [4.952, 1.856, 11.501], [7.704, 1.486, 16.736], [1.294, 3.418, 11.578], [1.359, 10.039, 5.468], [8.41, 9.022, 7.415], [3.289, 8.158, 5.648], [5.456, 6.79, 6.444], [9.287, 4.38, 11.153], [3.045, 9.826, 7.661], [9.927, 9.384, 6.986], [4.463, 6.63, 10.039], [8.284, 3.799, 7.41], [2.715, 1.93, 10.04], [8.635, 9.469, 11.705], [10.483, 0.13, 6.113], [9.689, 8.31, 12.283], [7.74, 1.018, 5.996], [6.879, 6.454, 7.139], [4.402, 2.863, 6.155], [0.426, 1.409, 6.983], [7.52, 2.596, 11.441], [3.821, 6.833, 6.427], [3.861, 0.31, 5.385], [6.606, 4.962, 11.101], [2.079, 9.006, 16.22], [8.003, 7.577, 6.81], [0.567, 2.962, 7.374], [3.082, 6.84, 7.906], [1.169, 2.35, 10.356], [7.867, 2.301, 6.982], [8.279, 9.181, 9.007], [9.19, 0.723, 5.242], [6.716, 6.516, 8.758], [3.444, 5.372, 5.801], [4.472, 10.071, 8.434], [1.948, 3.514, 6.8], [9.24, 7.995, 13.792], [4.196, 10.343, 9.994], [2.856, 9.693, 6.031], [9.302, 6.985, 11.418], [8.852, 5.122, 13.541], [3.406, 5.798, 9.122], [6.479, 8.256, 10.756], [0.78, 8.083, 16.384], [8.104, 3.951, 9.002], [0.556, 2.949, 8.993], [3.469, 4.04, 6.75], [2.855, 0.344, 12.235], [7.447, 10.14, 6.777], [0.65, 8.937, 12.122], [6.516, 1.313, 11.645], [0.357, 1.142, 11.039], [1.969, 4.925, 11.692], [0.731, 5.678, 12.439], [3.98, 4.497, 8.255], [5.157, 0.792, 7.609], [2.203, 5.398, 10.116], [6.861, 0.327, 10.42], [3.636, 0.995, 10.972], [7.414, 4.981, 6.714], [7.61, 9.396, 10.456], [9.841, 4.425, 16.296], [7.664, 6.656, 19.643], [2.091, 4.119, 16.295], [7.716, 1.316, 19.702], [7.728, 5.21, 18.023], [9.427, 0.2, 19.883], [9.809, 8.761, 16.324], [4.205, 5.155, 18.187], [0.783, 7.857, 18.073], [4.146, 10.442, 17.914], [9.396, 2.751, 20.068], [2.473, 9.665, 23.77], [5.971, 7.94, 20.105], [2.471, 2.981, 22.245], [2.547, 3.987, 18.453], [5.971, 8.23, 22.25], [9.474, 9.25, 18.401], [4.221, 6.826, 21.764], [7.731, 8.057, 18.157], [9.473, 9.661, 23.775], [7.721, 9.348, 21.958], [2.471, 1.604, 23.717], [9.545, 8.001, 20.065], [6.012, 5.463, 19.856], [4.223, 0.315, 23.342], [2.577, 9.257, 18.367], [9.459, 4.034, 18.399], [2.472, 6.855, 23.72], [0.722, 9.348, 21.954], [0.724, 6.827, 21.763], [7.788, 2.621, 17.98], [0.721, 4.098, 21.952], [5.972, 2.981, 22.245], [7.723, 0.314, 23.343], [2.469, 4.413, 23.771], [7.72, 6.828, 21.764], [0.695, 2.696, 18.189], [4.22, 1.577, 21.761], [7.722, 5.564, 23.343], [0.724, 1.576, 21.759], [9.472, 2.98, 22.244], [2.454, 7.994, 20.062], [5.973, 4.409, 23.774], [8.77, 1.681, 15.598], [4.221, 5.565, 23.345], [7.723, 1.576, 21.76], [5.894, 9.185, 17.815], [0.722, 5.564, 23.342], [9.472, 6.851, 23.717], [0.745, 1.311, 19.654], [4.222, 4.099, 21.957], [2.451, 5.442, 19.93], [9.472, 8.23, 22.249], [0.741, 10.429, 18.107], [4.225, 9.351, 21.953], [9.472, 1.6, 23.713], [9.5, 5.479, 19.817], [2.473, 8.231, 22.247], [4.295, 1.254, 19.581], [0.723, 0.315, 23.341], [6.075, 0.166, 19.523], [4.289, 6.618, 19.665], [4.25, 7.932, 18.107], [5.971, 9.659, 23.779], [5.997, 2.714, 19.982], [9.472, 4.411, 23.772], [2.524, 2.704, 20.07], [5.964, 4.106, 18.268], [3.63, 1.64, 15.244], [0.769, 6.589, 19.725], [5.973, 1.599, 23.712], [7.722, 4.099, 21.955], [5.969, 6.85, 23.72], [0.803, 5.265, 18.075], [6.168, 1.209, 16.348], [5.333, 4.175, 12.876], [2.532, 0.2, 19.856], [8.338, 10.014, 14.496], [4.166, 2.595, 18.005], [8.027, 0.158, 17.721], [1.043, 0.116, 12.339], [8.446, 6.458, 15.463], [4.592, 10.241, 14.315], [0.318, 0.741, 13.802], [6.143, 8.978, 15.922], [1.276, 1.373, 15.882], [5.723, 3.841, 16.274], [9.524, 2.645, 13.083], [0.788, 6.574, 15.745], [4.786, 2.345, 16.273]]}, "structure_after_r2SCAN": {"cell_angstrom": [10.5, 10.5, 29.0], "elements": "Si Si O O O Si O Si Si O O Si O O Si O O O O O O Si O O Si Si Si Si O O O Si O O O O Si O Si O O O O O Si O O O Si O O Si O Si O O Si O O O Si O Si O O O O O Si O Si O Hf O Hf O O O O O O O O O Hf Hf Hf Hf O O O O O O O Hf Hf Hf O O O O O Hf Hf O O O O Hf O Hf O O O Hf O Hf Hf O Hf O O Hf O O O O Hf Hf Hf O Hf O O O O O Hf O Hf O O O O O Sr O Sr O O Al Sr Sr O O Sr O Sr O Al", "tags": "11010011101110000100101101000010011000100000001101111100010111110011101111111111112121212122211211222122222122221212212212121221212111212111122211111111111111111", "positions_angstrom": [[9.703, 5.815, 12.139], [5.757, 7.536, 9.555], [6.332, 1.3, 5.221], [3.262, 4.931, 12.554], [5.314, 8.679, 8.429], [4.929, 1.329, 6.075], [6.987, 1.086, 13.137], [7.836, 4.264, 10.541], [1.563, 6.358, 16.195], [9.841, 3.925, 6.948], [5.125, 1.963, 11.505], [8.472, 2.654, 16.587], [1.26, 3.518, 11.516], [1.359, 10.039, 5.468], [8.41, 9.022, 7.415], [3.289, 8.158, 5.648], [5.456, 6.79, 6.444], [9.349, 4.711, 11.0], [3.045, 9.826, 7.661], [9.927, 9.384, 6.986], [4.495, 6.651, 10.044], [8.284, 3.799, 7.41], [2.867, 2.107, 10.076], [8.714, 9.686, 11.652], [10.483, 0.13, 6.113], [9.691, 8.623, 12.444], [7.74, 1.018, 5.996], [6.879, 6.454, 7.139], [4.402, 2.863, 6.155], [0.426, 1.409, 6.983], [7.686, 2.775, 11.326], [3.821, 6.833, 6.427], [3.861, 0.31, 5.385], [6.668, 5.129, 11.108], [2.885, 10.284, 16.064], [8.003, 7.577, 6.81], [0.567, 2.962, 7.374], [3.082, 6.84, 7.906], [1.279, 2.404, 10.319], [7.867, 2.301, 6.982], [8.279, 9.181, 9.007], [9.19, 0.723, 5.242], [6.716, 6.516, 8.758], [3.444, 5.372, 5.801], [4.472, 10.071, 8.434], [1.948, 3.514, 6.8], [9.109, 8.425, 13.935], [4.231, 10.422, 9.99], [2.856, 9.693, 6.031], [9.403, 7.285, 11.574], [8.958, 5.264, 13.447], [3.448, 5.82, 9.108], [6.532, 8.323, 10.75], [1.576, 9.342, 16.208], [8.104, 3.951, 9.002], [0.556, 2.949, 8.993], [3.469, 4.04, 6.75], [3.067, 0.546, 12.294], [7.447, 10.14, 6.777], [0.676, 9.22, 12.472], [6.72, 1.498, 11.61], [0.554, 1.162, 11.025], [1.992, 4.993, 11.647], [0.812, 5.823, 12.393], [3.98, 4.497, 8.255], [5.157, 0.792, 7.609], [2.229, 5.451, 10.089], [6.916, 0.426, 10.428], [3.796, 1.124, 10.967], [7.414, 4.981, 6.714], [7.651, 9.482, 10.452], [10.597, 5.68, 16.13], [8.459, 7.899, 19.479], [2.841, 5.392, 16.15], [8.52, 2.588, 19.54], [8.47, 6.417, 17.894], [10.214, 1.482, 19.724], [10.63, 10.042, 16.198], [4.978, 6.41, 18.032], [1.605, 9.13, 17.905], [4.925, 11.706, 17.827], [10.165, 4.046, 19.914], [3.259, 10.974, 23.604], [6.729, 9.241, 19.911], [3.256, 4.29, 22.079], [3.292, 5.265, 18.246], [6.756, 9.538, 22.084], [10.263, 10.506, 18.23], [5.007, 8.135, 21.598], [8.538, 9.314, 18.065], [10.258, 10.97, 23.609], [8.506, 10.657, 21.792], [3.256, 2.913, 23.551], [10.366, 9.289, 19.913], [6.77, 6.756, 19.71], [5.009, 1.624, 23.176], [3.323, 10.55, 18.245], [10.249, 5.304, 18.231], [3.257, 8.164, 23.554], [1.507, 10.657, 21.788], [1.51, 8.136, 21.597], [8.616, 3.837, 17.786], [1.507, 5.407, 21.786], [6.757, 4.29, 22.079], [8.508, 1.623, 23.177], [3.254, 5.722, 23.605], [8.505, 8.137, 21.598], [1.456, 3.978, 18.031], [5.006, 2.886, 21.595], [8.507, 6.873, 23.177], [1.509, 2.885, 21.593], [10.257, 4.289, 22.078], [3.201, 9.287, 19.935], [6.758, 5.718, 23.608], [9.526, 2.708, 15.432], [5.006, 6.874, 23.179], [8.508, 2.885, 21.594], [6.638, 10.401, 17.888], [1.508, 6.873, 23.176], [10.257, 8.16, 23.551], [1.517, 2.598, 19.487], [5.007, 5.408, 21.79], [3.206, 6.717, 19.746], [10.257, 9.539, 22.083], [1.524, 11.721, 17.957], [5.01, 10.66, 21.787], [10.257, 2.909, 23.547], [10.275, 6.759, 19.655], [3.258, 9.54, 22.081], [5.045, 2.543, 19.441], [1.508, 1.624, 23.175], [6.841, 1.48, 19.466], [5.017, 7.866, 19.511], [4.939, 9.186, 18.008], [6.756, 10.968, 23.613], [6.772, 4.018, 19.826], [10.258, 5.72, 23.606], [3.308, 4.0, 19.898], [6.702, 5.346, 18.173], [4.435, 2.881, 15.019], [1.536, 7.878, 19.552], [6.758, 2.908, 23.546], [8.508, 5.408, 21.789], [6.754, 8.159, 23.554], [1.543, 6.557, 17.892], [6.927, 2.44, 16.245], [5.355, 4.297, 12.833], [3.292, 1.49, 19.737], [8.756, 10.627, 14.672], [4.922, 3.851, 17.834], [8.754, 1.361, 17.621], [1.277, 0.35, 12.439], [8.41, 6.592, 15.24], [4.984, 11.058, 14.532], [0.736, 1.263, 13.815], [6.738, 10.118, 16.015], [1.823, 2.573, 15.47], [6.507, 5.062, 16.145], [9.691, 2.879, 12.873], [1.684, 7.852, 15.568], [5.555, 3.542, 16.13]]}, "run_times": ["melt and quench of 2 cells with the learned potential PET-MAD, 64 runs (161 atoms): 2,512 to 5,317 s each on 4 vCPUs (AMD EPYC, Intel Xeon).", "r²SCAN relaxation, 128 runs (161 atoms): 124 to 1,238 s each on 16 vCPUs (AMD EPYC, Intel Xeon).", "HSE06 single point, 4 runs (161 atoms): 548 to 778 s each on 16 vCPUs (AMD EPYC, Intel Xeon)."]}